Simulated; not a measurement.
{"formula": "Ca3Ge2As4", "space_group": "P2_1/c", "property": "relaxed structure and formation energy", "method": {"name": "r²SCAN", "program": "dft", "known_error": "On compounds other than oxides and halides in our tests, it missed measured formation enthalpies by 0.06 eV per atom and volumes by 1.6% on average. Its competing phases and elements may have used any of our builds. Put on one zero, their energies agreed within 0.13 meV per atom in nine of ten, but about one magnetic run in fifty ended in another state."}, "notes": ["A learned potential took the relaxation's first steps, and DFT finished it. No distortion of lower symmetry was looked for, except any that an order of spins or orbitals brings, so the crystal may be unstable against one.", "The hull is built from a list of measured and predicted phases of these elements, in the same method. Most of those were relaxed by a learned potential and then loosely by DFT, which in a few left the potential's cell as it was.", "A label such as Ca1 counts that element's sites, in the structure's order.", "The formation energy is relative to fcc Ca, diamond Ge and black As (not its usual form).", "Our list of phases has no other structure of this formula, so none was compared."], "structure": {"cell": {"a": 7.311, "b": 17.932, "c": 7.271, "beta": 111.66}, "sites": [["Ca", "4e", 0.2176, 0.1833, 0.0127], ["Ca", "4e", 0.2556, 0.0583, 0.5115], ["Ca", "4e", 0.2627, 0.5616, 0.5022], ["Ge", "4e", 0.2096, 0.6271, 0.0311], ["Ge", "4e", 0.3185, 0.7409, 0.9205], ["As", "4e", 0.0027, 0.5595, 0.7453], ["As", "4e", 0.03, 0.6862, 0.2238], ["As", "4e", 0.4857, 0.1954, 0.7684], ["As", "4e", 0.4946, 0.0659, 0.2526]], "relaxed_in": "r²SCAN", "before_relaxation": {"source": "a measured one from the Crystallography Open Database", "space_group": "P2_1/c", "cell": {"a": 7.308, "b": 17.886, "c": 7.239, "beta": 111.75}, "sites": [["Ca", "4e", 0.2145, 0.1839, 0.0137], ["Ca", "4e", 0.2574, 0.0585, 0.5128], ["Ca", "4e", 0.2619, 0.5613, 0.5046], ["Ge", "4e", 0.2099, 0.6275, 0.0297], ["Ge", "4e", 0.3189, 0.7409, 0.9204], ["As", "4e", 0.0025, 0.5595, 0.7455], ["As", "4e", 0.0319, 0.6865, 0.2222], ["As", "4e", 0.4858, 0.1957, 0.7683], ["As", "4e", 0.4947, 0.067, 0.2521]]}}, "values": {"formation_energy_eV_per_atom": -0.933, "energy_above_hull_meV_per_atom": 0, "cohesive_energy_eV_per_atom": 3.77, "band_gap_eV": 0.92, "gap_is_direct": false, "least_direct_gap_eV": 1.01, "density_g_per_cm3": 4.24, "volume_Å3_per_atom": 24.61, "magnetic_order": "none", "dimensions_of_bonding": 3, "is_polar": false, "nearest_neighbours_Å": {"Ge–As": 2.4, "Ca–As": 2.97}, "neighbours": {"Ca1, Ca2 and Ca3": "6 As at 2.97 to 3.17 Å [CaAs₆ octahedron, angles 82 to 100°]", "Ge1 and Ge2": "3 As at 2.40 to 2.48 Å and 1 Ge at 2.43 Å [GeAs₃, with angles of 111, 112, 114 and 117°]", "As1 and As4": "1 Ge at 2.40 to 2.42 Å and 5 Ca at 2.97 to 3.04 Å", "As2 and As3": "2 Ge at 2.44 to 2.48 Å (92 to 96° apart) and 4 Ca at 3.06 to 3.17 Å"}, "shortest_distances_of_other_pairs_Å": {"Ca–Ge": 3.35, "Ca–Ca": 3.96}, "lowest_mixture_of_other_formulas": [{"formula": "Ca5Ge2As6", "space_group": "Pbam", "share_of_atoms": 0.867, "formation_energy_eV_per_atom": -1.016, "structure_is_by_analogy": true}, {"formula": "GeAs", "space_group": "C2/m", "share_of_atoms": 0.089, "formation_energy_eV_per_atom": -0.061, "structure_is_from": "the Materials Project"}, {"formula": "Ge", "share_of_atoms": 0.044}], "energy_above_that_mixture_meV_per_atom": -47}, "measured": ["Measured at an unlisted temperature: a = 7.308 Å, b = 17.886 Å, c = 7.239 Å and β = 111.75° (Angewandte Chemie (German Edition) 92, 480, 1980; COD 1528463). The relaxed volume is 0.8% larger. In the measured cell, the relaxed fractional coordinates put every atom within 0.03 Å of its measured place.", "Measured: volume 24.41 Å³/atom (diffraction)."], "notes_on_the_results": {"notes": ["Through its 6 As, Ca1 shares edges with 8 Ca and 1 Ge, and corners with 4 Ca (Ca–As–Ca 173 to 176°) and 8 Ge. Through their 6 As, Ca2 and Ca3 each share edges with 9 Ca and 2 Ge, and corners with 4 Ca (Ca–As–Ca 173 to 180°) and 4 Ge. Through its 3 As, Ge1 shares edges with 3 Ca, and corners with 8 Ca and 1 Ge (Ge–As–Ge 92°). Through its 3 As, Ge2 shares edges with 2 Ca, and corners with 8 Ca and 3 Ge (Ge–As–Ge 92 to 96°).", "The relaxed crystal is itself among the listed phases, one from the Materials Project, and the Materials Project or the COD lists a sample in its space group.", "No moments survive from a start with parallel spins.", "The band gap is indirect, from Γ to the zone-boundary point k = (0.5, 0, −0.5). The least direct gap lies at Γ. Here k is in the reciprocal axes of the conventional cell.", "At its size, the gap in r²SCAN is typically 20 to 40% too narrow, by our tests, and can be under half the real one."]}, "run_times": {"relaxation_and_ground_state": ["The learned potential PET-MAD, first guess at the structure, which DFT may not use (36 atoms): 15 s on 4 vCPUs (AMD EPYC).", "r²SCAN single point, 2 runs (36 atoms): 25 s (12 k-points, spin-polarised) and 30 s (60 k-points) on 16 vCPUs (AMD EPYC).", "r²SCAN relaxation (36 atoms, 24 k-points, 6 steps): 41 s on 16 vCPUs (AMD EPYC).", "r²SCAN single point with band energies, 2 runs (36 atoms, 24 k-points): 29 s (bands at 14 k-points) and 1.7 min (bands at 107 k-points) on 16 vCPUs (AMD EPYC).", "Together these used 62 vCPU-minutes."]}}